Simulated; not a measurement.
{"formula": "Sb2Te3", "space_group": "R-3m", "property": "the optical frequencies, with the atoms that move in each", "method": {"name": "lattice dynamics at Γ, starting from the crystal as relaxed in LAK", "program": "VASP 6.6.1", "run_in": "LAK", "as_run": ["VASP calculated the vibrations at Γ from displacements in LAK, for the relaxed crystal."], "in_general": "The harmonic frequencies at the zone centre of the primitive cell are calculated in the ground state's own method and magnetic order, for a metal or an insulator. They leave out the longitudinal shift, anharmonicity and the rest of the zone, so they can't show that a crystal is stable. Against 15 or more crystals' measurements, r²SCAN's and HSE06's highest frequency was typically 2 or 3% off, more if soft. Our DFT code gives the force constants, or VASP the forces on displaced atoms, from which our own scripts take them. The scripts impose the crystal's symmetry and the acoustic sum rule, and find the modes."}, "notes": ["VASP calculated the vibrations at Γ from displacements in LAK, for the relaxed crystal."], "structure": {"cell": {"a": 4.406, "c": 32.694}, "sites": [["Sb", "6c", 0, 0, 0.3954], ["Te", "3a", 0, 0, 0], ["Te", "6c", 0, 0, 0.2195]], "relaxed_in": "LAK", "starting_structure": "a measured one from the Crystallography Open Database"}, "values": {"lowest_optical_vibration_at_Γ_in_cm⁻¹": 25, "highest_vibration_at_Γ_without_the_longitudinal_shift_in_cm⁻¹": 163}, "notes_on_the_results": {"notes": ["Optical vibrations at Γ in cm⁻¹, each with the element that has the largest share of its kinetic energy: 25 (×2, 59% Sb), 39 (×2, 62% Sb), 64 (62% Te), 97 (×2, 98% Te), 104 (97% Te), 105 (×2, 62% Te), 147 (58% Sb), 163 (62% Sb). In a polar crystal these are the transverse frequencies.", "Each element's frequency in cm⁻¹, if one of its atoms moved in every primitive cell, all in step, with the other atoms held, as a root mean square over sites and directions: Sb 84 and Te 86. The root mean square of all the frequencies at Γ, with the three acoustic ones as zero, is 85 cm⁻¹."]}, "run_times": {"this_calculation": ["VASP, LAK forces in one displaced cell for Γ phonons, 12 runs (5 atoms): from 2.4 min (338 k-points) to 9.7 min (968 k-points) on 16 vCPUs, summing to 65 min."]}}